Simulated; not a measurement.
{"formula": "Sr2PaNpO6", "space_group": "P2_1/c", "property": "magnetic ordering temperature, exchange couplings and magnons", "method": {"name": "r²SCAN+U (U = 1 eV on Np) fit to collinear orders' energies, with a classical Monte Carlo", "program": "The DFT code and UppASD 6.0.2", "known_error": "Our tests had too few crystals with such spins to give its error."}, "notes": ["These values belong to the calculated collinear order, which may well not be the real one, and another order would have others.", "The couplings are from the energies of collinear orders, with the relaxed crystal held. 17 runs were made, in cells of up to 40 atoms. The k-meshes have 32 to 60 points.", "The Curie–Weiss temperature is much rougher than an ordering temperature, and can have the wrong sign where couplings compete.", "With the same couplings, quantum spins S would have mean-field and Curie–Weiss temperatures (S + 1)/S times as large as these classical ones.", "With a U the couplings and magnons may still be too strong. Classical spins order too low, which can hide that in the temperature.", "The remaining notes are on the crystal's structure and ground state.", "Few compounds of Pa have been made, so a missing competing phase is likelier than usual.", "The ground state's moments on neptunium are the spins alone, without the orbital moments that spin–orbit coupling brings. The real moments on neptunium, and their order, may be quite different, or they may vanish.", "The ground state's two gaps alone don't show whether spin–orbit coupling has inverted the bands.", "With spin–orbit coupling a gap in r²SCAN+U is usually too narrow, unless the bands are inverted, so it needn't be nearer the real one than the gap without.", "r²SCAN+U can choose the wrong magnetic order, or give one to a crystal that really has none."], "caution": "The crystal's structure or ground state is in some doubt; see the notes after the results.", "values": {"curie_temperature_K": null}, "structure": {"cell": {"a": 6.043, "b": 6.24, "c": 10.538, "beta": 124.71}, "sites": [["Sr", "4e", 0.2687, 0.0485, 0.7556], ["Pa", "2a", 0, 0, 0], ["Np", "2d", 0.5, 0, 0.5], ["O", "4e", 0.125, 0.0548, 0.2384], ["O", "4e", 0.2573, 0.7131, 0.0691], ["O", "4e", 0.3465, 0.1861, 0.0524]], "relaxed_in": "r²SCAN+U (U = 1 eV on Np)", "starting_structure": "a calculated one from the Alexandria database"}, "ground_state": {"method": "r²SCAN+U", "program": "dft", "energy_above_hull_meV_per_atom": 2, "magnetic_order": "ferromagnetic", "kind_of_order_is_decided_in_this_method": false}, "notes_on_the_results": {"notes": ["Because of the f moments of Np, none of the figures below is given as a value.", "They are fitted to E = −Σ J e·e over pairs of unit vectors, so a positive J favours parallel spins. There are 6 couplings, out to 8.7 Å, which take in those of longer bonds. The fit has no separate term for one bond within that reach, at 8.69 Å, so its coupling is either missing or taken in by others. The fit misses the energies by 0.00 meV per spin, where those energies span 0.81 meV per spin. The spins are Np 4.0 μB, by the orders' net moments. Spin–orbit coupling is left out, and the functional describes the f moments of Np badly, so what follows may be far from the truth.", "The chief couplings in meV, each with the first atom's number of such neighbours: Np–Np +0.04 (2 at 6.04 Å), +0.06 (4 at 6.12 Å), +0.10 (4 at 6.14 Å), +0.10 (2 at 6.24 Å), +0.04 (2 at 8.66 Å), +0.11 (2 at 8.69 Å).", "All of one atom's couplings add up to: Np +1.22 meV.", "In the model this order is stable against every small turn, so no spiral, canting or other order lies lower.", "In a classical Monte Carlo (UppASD) it orders at 3.9 K, against 4.7 K in mean field. The Curie–Weiss temperature is +4.7 K for these classical spins.", "Magnons, by UppASD's linear spin-wave theory without anisotropy: their band is 0.81 meV wide, and the stiffness D of ħω = Dq² is 4.7 meV Å², the geometric mean of three principal values that run from 3.7 to 5.5. That is an exchange stiffness A of 0.05 pJ/m.", "The remaining notes are on the crystal's structure and ground state.", "The magnetic order is undecided, since the lowest states are too close to rank with confidence.", "The gap depends on the order: in r²SCAN+U and on the same k-points, another state, with opposed spins and no net moment, has a gap that is 0.06 eV wider."]}, "run_times": {"this_property": ["r²SCAN+U single point, 17 runs (spin-polarised): from 74 s (20 atoms, 60 k-points) to 7.4 min (40 atoms, 32 k-points) on 16 vCPUs (Intel Xeon), summing to 53 min.", "UppASD, classical Heisenberg Monte Carlo temperature scan with the model's ground state and spin waves (2 spins and 16 couplings per cell, supercells of some thousands of spins): 18 s on 16 vCPUs (AMD EPYC).", "Together these used 14 vCPU-hours."]}}